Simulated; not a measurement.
{"material": "amorphous In₂O₃ on InP", "family": "amorphous insulators on silicon, germanium and other cubic channels", "design": {"channel": "InP", "host": "In", "guest": null, "share": 0.1, "nitrogen": 0}, "what": "one periodic stack of amorphous In₂O₃ and InP(001), with two interfaces", "formula": "In112O108P40", "method": "A stack is periodic, with two abrupt interfaces on InP(001), and has no native oxide, interlayer, hydrogen or fixed charge. Both of the channel's faces end in In. The insulator has just enough extra anions to take the electrons of the faces' cut bonds. The insulator was melted and quenched between the faces by the learned potential PET-MAD, with every mass set to 25 u, under restraints that keep the channel whole, its back bonds free of anions, the anions apart and the film unpolarised. Then r²SCAN relaxed it for up to about eight steps at one k-point, with the channel's inner planes held, and lined up the two sides by the potentials at their atoms. The insulator's edges are medians over 6 cells of the glass alone, which PET-MAD quenched and r²SCAN relaxed. They are from PBE0 with 1/ε∞ of exact exchange, in one snapshot of PET-MAD's zero-point and 300 K vibrations. The channel's edges are HSE06's at r²SCAN's lattice, with the valence edge raised as spin–orbit coupling raises r²SCAN's. The code is our DFT code, but for the channel's lattice and spin–orbit shift and the glass's ε∞, which are VASP's.", "check_against_measurements": {"summary": "This method failed its check, against internal photoemission from one group on 12 channels and photoemission from seven groups on silicon. Between channels, a change in the insulator's conduction edge over the channel's valence edge was 0.68 eV off (root mean square), where 0.5 was allowed and predicting no change gives 0.70. A change of insulator was 0.69 eV off for electrons, against 0.64, and 0.87 for holes, against 0.92. Without silica, both were about twice as far off as predicting no change. Against internal photoemission, the conduction edges of insulators other than silica lay 0.5 eV too low on silicon, on average, and 0.5 eV too high on germanium. Barriers for holes were 0.7 eV too high on average, and Al₂O₃'s and HfO₂'s on silicon 0.9 to 2.3 eV too high. Nine of the alloy channels weren't compared, SiGe among them. The channel's gap, which the barrier for electrons subtracts, is unchecked, as are the density, the permittivity and the bonds.", "properties": {}}, "caveats": ["The potential feels no long-range field, and it sets where the ions near the interface end up, and so the interface's dipole. Melting eight pairs again in r²SCAN moved their mean barriers by up to 0.7 eV, and the standard errors leave that out.", "A stack has a gap if r²SCAN gives it over 0.3 eV at its one k-point. The others are averaged in, and the mean is unsound if they are the majority.", "By our own rule, a cell is partly crystallised if its cations' strongest Bragg peak is over half a perfect crystal's. Glassy ones have 0.15 to 0.4 of it, and some lie between.", "The hybrid's gaps of these glasses can miss those of real films by about 2 eV either way. Silica's is 9.9 eV against a measured 8.9 (Afanas'ev and Stesmans, 2000)."], "this_stack": {"electron_barrier_ev": null, "hole_barrier_ev": null, "r2scan_gap_at_one_k_point_ev": 0.266}, "mean_of_all_stacks": {"electron_barrier_ev": null, "hole_barrier_ev": null, "percent_with_a_gap": 40.0}, "partly_crystallised": false, "strongest_bragg_peak_of_the_cations": 0.215, "mean_atom_of_the_channel_faces": {"bonds_to_insulator_anions": 2.75, "bonds_to_insulator_cations": 0.062, "bonds_along_the_face": 0.0, "share_with_under_four_bonds": 0.0}, "largest_force_left_ev_angstrom": 0.021, "quench_ps": 13.8, "structure_from_learned_potential": {"lattice_angstrom": [[11.81, 0.0, 0.0], [0.0, 11.81, 0.0], [0.0, 0.0, 33.979]], "sites_fractional": [["In", 0.0105, 0.999, 0.4275], ["In", 0.2332, 0.2539, 0.439], ["In", 0.026, 0.5091, 0.4383], ["In", 0.2658, 0.7883, 0.4436], ["In", 0.5037, 0.0116, 0.4237], ["In", 0.7521, 0.2265, 0.4513], ["In", 0.5381, 0.5197, 0.4308], ["In", 0.7783, 0.7695, 0.4498], ["P", 0.1296, 0.3805, 0.389], ["P", 0.3718, 0.1427, 0.3888], ["P", 0.1401, 0.8706, 0.388], ["P", 0.3791, 0.6317, 0.3965], ["P", 0.644, 0.3661, 0.3944], ["P", 0.8733, 0.133, 0.3939], ["P", 0.6431, 0.8721, 0.3936], ["P", 0.8792, 0.6292, 0.3972], ["In", 1.0, 0.2529, 0.3485], ["In", 0.2556, 0.0063, 0.3472], ["In", 0.0006, 0.7473, 0.3497], ["In", 0.2595, 0.5083, 0.3487], ["In", 0.5084, 0.259, 0.3481], ["In", 0.7537, 0.0031, 0.3487], ["In", 0.5056, 0.7544, 0.3501], ["In", 0.7578, 0.5043, 0.3505], ["P", 0.125, 0.125, 0.3041], ["P", 0.375, 0.375, 0.3041], ["P", 0.125, 0.625, 0.3041], ["P", 0.375, 0.875, 0.3041], ["P", 0.625, 0.125, 0.3041], ["P", 0.875, 0.375, 0.3041], ["P", 0.625, 0.625, 0.3041], ["P", 0.875, 0.875, 0.3041], ["In", 0.0, 0.0, 0.2607], ["In", 0.25, 0.25, 0.2607], ["In", 0.0, 0.5, 0.2607], ["In", 0.25, 0.75, 0.2607], ["In", 0.5, 0.0, 0.2607], ["In", 0.75, 0.25, 0.2607], ["In", 0.5, 0.5, 0.2607], ["In", 0.75, 0.75, 0.2607], ["P", 0.125, 0.375, 0.2172], ["P", 0.375, 0.125, 0.2172], ["P", 0.125, 0.875, 0.2172], ["P", 0.375, 0.625, 0.2172], ["P", 0.625, 0.375, 0.2172], ["P", 0.875, 0.125, 0.2172], ["P", 0.625, 0.875, 0.2172], ["P", 0.875, 0.625, 0.2172], ["In", 0.0, 0.25, 0.1738], ["In", 0.25, 0.0, 0.1738], ["In", 0.0, 0.75, 0.1738], ["In", 0.25, 0.5, 0.1738], ["In", 0.5, 0.25, 0.1738], ["In", 0.75, 0.0, 0.1738], ["In", 0.5, 0.75, 0.1738], ["In", 0.75, 0.5, 0.1738], ["P", 0.125, 0.125, 0.1303], ["P", 0.375, 0.375, 0.1303], ["P", 0.125, 0.625, 0.1303], ["P", 0.375, 0.875, 0.1303], ["P", 0.625, 0.125, 0.1303], ["P", 0.875, 0.375, 0.1303], ["P", 0.625, 0.625, 0.1303], ["P", 0.875, 0.875, 0.1303], ["In", 0.0128, 0.9876, 0.0875], ["In", 0.2439, 0.2541, 0.0885], ["In", 0.9977, 0.5056, 0.0861], ["In", 0.2499, 0.7551, 0.0832], ["In", 0.5091, 0.9913, 0.0854], ["In", 0.7434, 0.2541, 0.0891], ["In", 0.4961, 0.508, 0.0864], ["In", 0.7466, 0.7524, 0.0817], ["P", 0.1206, 0.3767, 0.0446], ["P", 0.3652, 0.1157, 0.0513], ["P", 0.1296, 0.8799, 0.0358], ["P", 0.39, 0.6433, 0.0397], ["P", 0.6216, 0.378, 0.0452], ["P", 0.8764, 0.1202, 0.054], ["P", 0.6253, 0.8783, 0.033], ["P", 0.8856, 0.6319, 0.0379], ["In", 0.9855, 0.2389, 0.006], ["In", 0.2587, 0.0219, 0.9905], ["In", 0.0206, 0.7467, 0.9864], ["In", 0.2526, 0.511, 0.0075], ["In", 0.4765, 0.2501, 0.0093], ["In", 0.8075, 0.9851, 0.0017], ["In", 0.4804, 0.7747, 0.9772], ["In", 0.7713, 0.4827, 0.0027], ["O", 0.0167, 0.5487, 0.8779], ["O", 0.3246, 0.7387, 0.5921], ["O", 0.5271, 0.2608, 0.7749], ["In", 0.778, 0.5241, 0.4973], ["O", 0.1268, 0.6394, 0.4651], ["O", 0.4538, 0.8409, 0.82], ["In", 0.031, 0.9567, 0.8351], ["O", 0.5273, 0.4383, 0.8806], ["In", 0.2137, 0.025, 0.7165], ["O", 0.6484, 0.8584, 0.6824], ["O", 0.5076, 0.9564, 0.5318], ["O", 0.3414, 0.7067, 0.4957], ["O", 0.8658, 0.038, 0.8075], ["In", 0.1107, 0.193, 0.7986], ["In", 0.7571, 0.8893, 0.7952], ["In", 0.7021, 0.3127, 0.5587], ["O", 0.4372, 0.0142, 0.8845], ["O", 0.648, 0.8262, 0.5938], ["In", 0.5125, 0.8035, 0.4981], ["O", 0.507, 0.0506, 0.6236], ["O", 0.2811, 0.7134, 0.885], ["In", 0.7868, 0.1078, 0.858], ["In", 0.0197, 0.7753, 0.5008], ["O", 0.1364, 0.5955, 0.9731], ["In", 0.5753, 0.6687, 0.6849], ["In", 0.4979, 0.1527, 0.9165], ["O", 0.1321, 0.4076, 0.6827], ["O", 0.0742, 0.7714, 0.9276], ["In", 0.5437, 0.4249, 0.6335], ["O", 0.7124, 0.9273, 0.8578], ["O", 0.0997, 0.1167, 0.8557], ["In", 0.0375, 0.3349, 0.5212], ["O", 0.1342, 0.167, 0.9821], ["O", 0.7329, 0.2554, 0.8226], ["O", 0.9246, 0.4917, 0.6354], ["In", 0.6511, 0.4093, 0.8386], ["O", 0.958, 0.799, 0.8228], ["O", 0.1632, 0.3915, 0.479], ["O", 0.8636, 0.7045, 0.591], ["O", 0.5378, 0.6834, 0.5424], ["In", 0.2651, 0.5379, 0.4874], ["O", 0.5094, 0.5002, 0.6896], ["O", 0.0813, 0.3495, 0.828], ["In", 0.4107, 0.5852, 0.876], ["O", 0.2961, 0.8745, 0.7102], ["O", 0.8554, 0.6897, 0.503], ["In", 0.9773, 0.3345, 0.6115], ["O", 0.4821, 0.7124, 0.7409], ["O", 0.2832, 0.2182, 0.8204], ["O", 0.8801, 0.8743, 0.7461], ["O", 0.7211, 0.7165, 0.7958], ["O", 0.1518, 0.8988, 0.6283], ["In", 0.2531, 0.2642, 0.9501], ["O", 0.3082, 0.188, 0.5836], ["O", 0.8076, 0.4743, 0.8533], ["In", 0.3183, 0.6229, 0.7525], ["In", 0.9583, 0.3846, 0.8708], ["O", 0.7521, 0.401, 0.7327], ["O", 0.2749, 0.4839, 0.8949], ["O", 0.3659, 0.3845, 0.9782], ["In", 0.0748, 0.2543, 0.7032], ["O", 0.2051, 0.9136, 0.8535], ["O", 0.929, 0.8721, 0.4588], ["O", 0.9825, 0.2383, 0.7579], ["In", 0.3147, 0.3591, 0.587], ["In", 0.199, 0.5878, 0.5852], ["O", 0.093, 0.0176, 0.7774], ["O", 0.8122, 0.7029, 0.8952], ["O", 0.5823, 0.2773, 0.956], ["In", 0.7721, 0.5736, 0.758], ["O", 0.8963, 0.8852, 0.6456], ["O", 0.7626, 0.0957, 0.6503], ["O", 0.1116, 0.2987, 0.9131], ["O", 0.0397, 0.0701, 0.6991], ["O", 0.8845, 0.237, 0.8924], ["O", 0.1146, 0.397, 0.5764], ["O", 0.8836, 0.2857, 0.5612], ["In", 0.7801, 0.5597, 0.6077], ["O", 0.9261, 0.4317, 0.4836], ["In", 0.2884, 0.78, 0.8252], ["In", 0.1926, 0.0631, 0.6082], ["O", 0.3123, 0.5037, 0.5448], ["O", 0.6507, 0.6141, 0.4655], ["In", 0.3547, 0.2675, 0.7676], ["In", 0.752, 0.2576, 0.6748], ["O", 0.0236, 0.1218, 0.6028], ["O", 0.2442, 0.6182, 0.6974], ["O", 0.6716, 0.1328, 0.9047], ["O", 0.6768, 0.3452, 0.4934], ["O", 0.6155, 0.9536, 0.7632], ["O", 0.9764, 0.6909, 0.708], ["In", 0.4852, 0.8867, 0.7174], ["In", 0.5442, 0.8762, 0.8721], ["O", 0.3366, 0.8708, 0.9648], ["O", 0.4745, 0.6172, 0.9393], ["O", 0.9266, 0.9986, 0.8872], ["In", 0.6014, 0.1191, 0.7439], ["In", 0.1465, 0.6058, 0.9118], ["O", 0.4454, 0.7684, 0.6596], ["O", 0.9602, 0.8933, 0.5492], ["In", 0.4309, 0.1558, 0.665], ["In", 0.5025, 0.2641, 0.4909], ["O", 0.1913, 0.0311, 0.9262], ["In", 0.0297, 0.1273, 0.9171], ["In", 0.8278, 0.8692, 0.9086], ["In", 0.9217, 0.0819, 0.5471], ["O", 0.3886, 0.1423, 0.9664], ["O", 0.8135, 0.1236, 0.4974], ["O", 0.6824, 0.5134, 0.9511], ["In", 0.9306, 0.0469, 0.7483], ["O", 0.2733, 0.9894, 0.5555], ["In", 0.4404, 0.0794, 0.5671], ["In", 0.5458, 0.6891, 0.8003], ["In", 0.5168, 0.4425, 0.9438], ["O", 0.2532, 0.1168, 0.664], ["O", 0.7647, 0.0063, 0.5676], ["O", 0.4466, 0.4434, 0.4807], ["O", 0.7404, 0.6439, 0.7035], ["O", 0.3786, 0.6147, 0.8122], ["In", 0.8251, 0.7979, 0.6927], ["O", 0.7784, 0.1494, 0.7332], ["O", 0.4175, 0.8862, 0.4546], ["O", 0.3581, 0.4323, 0.7438], ["In", 0.6542, 0.654, 0.9155], ["In", 0.3109, 0.4536, 0.6818], ["In", 0.5024, 0.519, 0.5348], ["In", 0.6681, 0.9662, 0.6276], ["O", 0.116, 0.6719, 0.6324], ["In", 0.7839, 0.8182, 0.5517], ["O", 0.1869, 0.7223, 0.7793], ["In", 0.89, 0.6373, 0.8448], ["O", 0.1144, 0.7138, 0.5515], ["O", 0.4433, 0.0646, 0.7189], ["O", 0.174, 0.8832, 0.4908], ["O", 0.86, 0.346, 0.9791], ["O", 0.707, 0.3576, 0.6234], ["O", 0.6033, 0.8236, 0.9308], ["In", 0.2616, 0.7734, 0.6571], ["In", 0.2244, 0.3437, 0.864], ["O", 0.1394, 0.1057, 0.4485], ["In", 0.0477, 0.5646, 0.6748], ["O", 0.4, 0.322, 0.6493], ["In", 0.2766, 0.0788, 0.8679], ["In", 0.6645, 0.0366, 0.5151], ["O", 0.584, 0.2495, 0.6959], ["O", 0.3374, 0.1956, 0.488], ["In", 0.8197, 0.284, 0.7713], ["In", 0.5632, 0.4001, 0.7365], ["O", 0.8712, 0.8545, 0.9685], ["In", 0.0129, 0.7343, 0.7663], ["O", 0.2123, 0.1977, 0.7411], ["O", 0.3097, 0.504, 0.623], ["O", 0.6879, 0.8576, 0.4967], ["O", 0.8881, 0.1157, 0.9631], ["In", 0.013, 0.8017, 0.6033], ["In", 0.2239, 0.8586, 0.9164], ["In", 0.7676, 0.2393, 0.9418], ["O", 0.3418, 0.2348, 0.896], ["O", 0.0697, 0.161, 0.5251], ["O", 0.9316, 0.255, 0.6648], ["O", 0.5002, 0.3863, 0.574], ["O", 0.7119, 0.4953, 0.5537], ["In", 0.9329, 0.0571, 0.6492], ["O", 0.5602, 0.682, 0.8641], ["O", 0.5935, 0.1284, 0.4611], ["In", 0.5024, 0.735, 0.6005], ["O", 0.6137, 0.5071, 0.7868], ["In", 0.2618, 0.8153, 0.5412], ["In", 0.2075, 0.0663, 0.5032], ["O", 0.5762, 0.1851, 0.5429], ["O", 0.6085, 0.5962, 0.6255], ["O", 0.9257, 0.5859, 0.786]]}, "structure_after_r2scan": {"lattice_angstrom": [[11.81, 0.0, 0.0], [0.0, 11.81, 0.0], [0.0, 0.0, 33.979]], "sites_fractional": [["In", 0.002, 0.9923, 0.4263], ["In", 0.2233, 0.2485, 0.439], ["In", 0.012, 0.5032, 0.4371], ["In", 0.2562, 0.7814, 0.4424], ["In", 0.4949, 0.0048, 0.4227], ["In", 0.7406, 0.2209, 0.4507], ["In", 0.5267, 0.5131, 0.4298], ["In", 0.7667, 0.7647, 0.4485], ["P", 0.1241, 0.3786, 0.3893], ["P", 0.3658, 0.1406, 0.3893], ["P", 0.1343, 0.8671, 0.3874], ["P", 0.373, 0.6288, 0.3958], ["P", 0.6385, 0.3626, 0.3946], ["P", 0.8676, 0.1311, 0.3944], ["P", 0.6379, 0.87, 0.3931], ["P", 0.8706, 0.6263, 0.3966], ["In", 0.9966, 0.2491, 0.3484], ["In", 0.2519, 0.0031, 0.347], ["In", 0.996, 0.743, 0.3492], ["In", 0.2553, 0.5044, 0.3483], ["In", 0.5043, 0.2547, 0.348], ["In", 0.7511, 0.001, 0.3484], ["In", 0.5022, 0.751, 0.3497], ["In", 0.7529, 0.5, 0.35], ["P", 0.125, 0.125, 0.3041], ["P", 0.375, 0.375, 0.3041], ["P", 0.125, 0.625, 0.3041], ["P", 0.375, 0.875, 0.3041], ["P", 0.625, 0.125, 0.3041], ["P", 0.875, 0.375, 0.3041], ["P", 0.625, 0.625, 0.3041], ["P", 0.875, 0.875, 0.3041], ["In", 0.0, 0.0, 0.2607], ["In", 0.25, 0.25, 0.2607], ["In", 0.0, 0.5, 0.2607], ["In", 0.25, 0.75, 0.2607], ["In", 0.5, 0.0, 0.2607], ["In", 0.75, 0.25, 0.2607], ["In", 0.5, 0.5, 0.2607], ["In", 0.75, 0.75, 0.2607], ["P", 0.125, 0.375, 0.2172], ["P", 0.375, 0.125, 0.2172], ["P", 0.125, 0.875, 0.2172], ["P", 0.375, 0.625, 0.2172], ["P", 0.625, 0.375, 0.2172], ["P", 0.875, 0.125, 0.2172], ["P", 0.625, 0.875, 0.2172], ["P", 0.875, 0.625, 0.2172], ["In", 0.0, 0.25, 0.1738], ["In", 0.25, 0.0, 0.1738], ["In", 0.0, 0.75, 0.1738], ["In", 0.25, 0.5, 0.1738], ["In", 0.5, 0.25, 0.1738], ["In", 0.75, 0.0, 0.1738], ["In", 0.5, 0.75, 0.1738], ["In", 0.75, 0.5, 0.1738], ["P", 0.125, 0.125, 0.1303], ["P", 0.375, 0.375, 0.1303], ["P", 0.125, 0.625, 0.1303], ["P", 0.375, 0.875, 0.1303], ["P", 0.625, 0.125, 0.1303], ["P", 0.875, 0.375, 0.1303], ["P", 0.625, 0.625, 0.1303], ["P", 0.875, 0.875, 0.1303], ["In", 0.0114, 0.9892, 0.0874], ["In", 0.2435, 0.2538, 0.0886], ["In", 0.996, 0.506, 0.0861], ["In", 0.2477, 0.7559, 0.0832], ["In", 0.5072, 0.9922, 0.0856], ["In", 0.7408, 0.2559, 0.0891], ["In", 0.495, 0.5082, 0.0864], ["In", 0.7449, 0.7521, 0.082], ["P", 0.1162, 0.3728, 0.044], ["P", 0.3578, 0.1097, 0.0506], ["P", 0.123, 0.8771, 0.0346], ["P", 0.3857, 0.6417, 0.0388], ["P", 0.6146, 0.3747, 0.0437], ["P", 0.8716, 0.1192, 0.0536], ["P", 0.62, 0.8767, 0.0321], ["P", 0.8792, 0.6283, 0.037], ["In", 0.9761, 0.2397, 0.0054], ["In", 0.2486, 0.0178, 0.9895], ["In", 0.0093, 0.7426, 0.9864], ["In", 0.2459, 0.5092, 0.0081], ["In", 0.4647, 0.2458, 0.0086], ["In", 0.8006, 0.9818, 0.0025], ["In", 0.4739, 0.7722, 0.9779], ["In", 0.764, 0.4788, 0.0017], ["O", 0.004, 0.5403, 0.8774], ["O", 0.3096, 0.7301, 0.5912], ["O", 0.5065, 0.2493, 0.7733], ["In", 0.764, 0.5184, 0.4968], ["O", 0.1141, 0.6319, 0.4645], ["O", 0.4328, 0.833, 0.8182], ["In", 0.011, 0.9466, 0.836], ["O", 0.5146, 0.4345, 0.881], ["In", 0.193, 0.0149, 0.716], ["O", 0.6301, 0.8475, 0.6809], ["O", 0.4916, 0.948, 0.5305], ["O", 0.3287, 0.6993, 0.495], ["O", 0.8484, 0.0298, 0.8067], ["In", 0.0916, 0.1826, 0.7985], ["In", 0.737, 0.8816, 0.7939], ["In", 0.6878, 0.3051, 0.5578], ["O", 0.4208, 0.0093, 0.8825], ["O", 0.6329, 0.8173, 0.5929], ["In", 0.5016, 0.7937, 0.497], ["O", 0.4894, 0.0411, 0.6224], ["O", 0.2665, 0.7054, 0.8843], ["In", 0.7688, 0.0991, 0.8576], ["In", 0.007, 0.7672, 0.4993], ["O", 0.1268, 0.5882, 0.9732], ["In", 0.5572, 0.6583, 0.6844], ["In", 0.4815, 0.1473, 0.9153], ["O", 0.1136, 0.3971, 0.6817], ["O", 0.0629, 0.7626, 0.9274], ["In", 0.5258, 0.4145, 0.633], ["O", 0.6895, 0.9233, 0.8543], ["O", 0.0788, 0.107, 0.8555], ["In", 0.0222, 0.3271, 0.5202], ["O", 0.1192, 0.1629, 0.9794], ["O", 0.7111, 0.2463, 0.822], ["O", 0.9074, 0.4834, 0.6355], ["In", 0.6369, 0.4027, 0.839], ["O", 0.943, 0.7896, 0.8212], ["O", 0.15, 0.3824, 0.4796], ["O", 0.8479, 0.6941, 0.5901], ["O", 0.5237, 0.6747, 0.5418], ["In", 0.2516, 0.5294, 0.4862], ["O", 0.4921, 0.4899, 0.6892], ["O", 0.0648, 0.3413, 0.8266], ["In", 0.3956, 0.5784, 0.8764], ["O", 0.2769, 0.8657, 0.7087], ["O", 0.8422, 0.6833, 0.5021], ["In", 0.9618, 0.3276, 0.6112], ["O", 0.4618, 0.7021, 0.7398], ["O", 0.264, 0.2071, 0.8194], ["O", 0.8599, 0.8665, 0.7449], ["O", 0.6991, 0.7097, 0.7924], ["O", 0.1352, 0.8888, 0.6271], ["In", 0.2384, 0.2628, 0.9492], ["O", 0.2925, 0.1793, 0.5838], ["O", 0.7961, 0.4652, 0.8509], ["In", 0.299, 0.6113, 0.7523], ["In", 0.9459, 0.3755, 0.8716], ["O", 0.7348, 0.3908, 0.7319], ["O", 0.2592, 0.476, 0.8938], ["O", 0.3553, 0.3812, 0.977], ["In", 0.0555, 0.2448, 0.7028], ["O", 0.1867, 0.9047, 0.8529], ["O", 0.9188, 0.8646, 0.4572], ["O", 0.9635, 0.2292, 0.7574], ["In", 0.2974, 0.3507, 0.5857], ["In", 0.1843, 0.5804, 0.5844], ["O", 0.0746, 0.0071, 0.7768], ["O", 0.7959, 0.7003, 0.8923], ["O", 0.5701, 0.2717, 0.9549], ["In", 0.7536, 0.5644, 0.7576], ["O", 0.8797, 0.8748, 0.6447], ["O", 0.7447, 0.0858, 0.651], ["O", 0.0935, 0.2928, 0.9112], ["O", 0.0201, 0.0607, 0.6985], ["O", 0.8662, 0.2291, 0.8909], ["O", 0.0993, 0.3881, 0.5762], ["O", 0.8691, 0.2789, 0.5609], ["In", 0.7628, 0.551, 0.6077], ["O", 0.9115, 0.4253, 0.4827], ["In", 0.2682, 0.7705, 0.8247], ["In", 0.1757, 0.0534, 0.6073], ["O", 0.2965, 0.4962, 0.5441], ["O", 0.637, 0.6092, 0.4651], ["In", 0.3348, 0.2577, 0.7669], ["In", 0.7351, 0.2492, 0.6747], ["O", 0.0067, 0.1115, 0.602], ["O", 0.2259, 0.6077, 0.6968], ["O", 0.6547, 0.1241, 0.9042], ["O", 0.6614, 0.3388, 0.4931], ["O", 0.5961, 0.9439, 0.761], ["O", 0.9594, 0.6846, 0.7067], ["In", 0.4664, 0.8761, 0.716], ["In", 0.525, 0.8704, 0.8702], ["O", 0.3318, 0.868, 0.9623], ["O", 0.465, 0.6151, 0.9386], ["O", 0.903, 0.988, 0.887], ["In", 0.582, 0.1095, 0.7424], ["In", 0.1323, 0.5974, 0.9124], ["O", 0.4274, 0.7592, 0.6589], ["O", 0.9445, 0.8849, 0.5483], ["In", 0.4111, 0.1453, 0.6635], ["In", 0.4898, 0.2562, 0.49], ["O", 0.1743, 0.0221, 0.9251], ["In", 0.0112, 0.1177, 0.9174], ["In", 0.7943, 0.8658, 0.9108], ["In", 0.9064, 0.0738, 0.5465], ["O", 0.3731, 0.1396, 0.9646], ["O", 0.7985, 0.1171, 0.4976], ["O", 0.6728, 0.509, 0.9501], ["In", 0.912, 0.0383, 0.748], ["O", 0.2572, 0.981, 0.5551], ["In", 0.4239, 0.0718, 0.5655], ["In", 0.5256, 0.6811, 0.7993], ["In", 0.5074, 0.4391, 0.945], ["O", 0.2338, 0.1056, 0.6634], ["O", 0.7492, 0.9993, 0.5676], ["O", 0.4319, 0.4371, 0.4794], ["O", 0.7228, 0.6332, 0.7025], ["O", 0.3607, 0.6044, 0.8116], ["In", 0.8057, 0.7887, 0.6917], ["O", 0.7594, 0.1413, 0.733], ["O", 0.4104, 0.8756, 0.4526], ["O", 0.3385, 0.4216, 0.743], ["In", 0.6408, 0.6467, 0.9136], ["In", 0.2925, 0.4435, 0.681], ["In", 0.4867, 0.5109, 0.5339], ["In", 0.6517, 0.9586, 0.6261], ["O", 0.0995, 0.6623, 0.6316], ["In", 0.7696, 0.8092, 0.5507], ["O", 0.1684, 0.712, 0.7783], ["In", 0.8791, 0.6289, 0.8446], ["O", 0.0994, 0.706, 0.5508], ["O", 0.4253, 0.0537, 0.717], ["O", 0.1612, 0.8758, 0.4898], ["O", 0.8504, 0.3419, 0.9765], ["O", 0.6899, 0.3489, 0.6233], ["O", 0.602, 0.8221, 0.9279], ["In", 0.2443, 0.764, 0.6561], ["In", 0.2078, 0.3362, 0.8628], ["O", 0.1308, 0.0997, 0.4476], ["In", 0.0315, 0.5565, 0.6744], ["O", 0.3813, 0.3121, 0.6488], ["In", 0.2572, 0.0702, 0.8681], ["In", 0.6495, 0.0294, 0.5146], ["O", 0.5659, 0.2404, 0.6947], ["O", 0.3254, 0.1876, 0.4889], ["In", 0.8008, 0.275, 0.7716], ["In", 0.5454, 0.39, 0.7362], ["O", 0.8595, 0.85, 0.9684], ["In", 0.9949, 0.7277, 0.7649], ["O", 0.1931, 0.1879, 0.7403], ["O", 0.2938, 0.4951, 0.6223], ["O", 0.6756, 0.8515, 0.4963], ["O", 0.8728, 0.1097, 0.9619], ["In", 0.9968, 0.792, 0.6021], ["In", 0.2114, 0.85, 0.9166], ["In", 0.7526, 0.2322, 0.9415], ["O", 0.3241, 0.228, 0.8945], ["O", 0.0535, 0.1526, 0.5239], ["O", 0.9143, 0.2458, 0.6639], ["O", 0.4828, 0.3786, 0.5734], ["O", 0.6991, 0.4872, 0.5534], ["In", 0.9149, 0.047, 0.6482], ["O", 0.5428, 0.6773, 0.8629], ["O", 0.5823, 0.122, 0.4607], ["In", 0.4871, 0.7275, 0.5997], ["O", 0.5964, 0.4968, 0.7863], ["In", 0.2479, 0.8067, 0.5399], ["In", 0.1932, 0.059, 0.5026], ["O", 0.5613, 0.1772, 0.5428], ["O", 0.5902, 0.5868, 0.6249], ["O", 0.9081, 0.5797, 0.7847]]}, "definitions": "The barrier for holes is the channel's valence edge less the insulator's, and that for electrons is the insulator's conduction edge less the channel's. By our own rule, the glass's valence edge passes over one filled level for every 20 anions, which in oxides usually puts it 0.2 to 0.7 eV under the highest, and with nitrogen can put it further. Its conduction edge passes over up to as many empty levels that are spread over fewer than ten atoms.", "notes_on_the_results": {"why_null": "Most of this design's stacks have no gap, so charge can cross their interfaces and pin the line-up. The mean barriers are left null, as are those of each stack with no gap."}, "run_times": ["r²SCAN and HSE06 on the channel's crystal in our DFT code (8 atoms): 28 s on 16 vCPUs (AMD EPYC).", "melt, quench and vibrations of the glass with PET-MAD, 6 runs (115 atoms): 1,498 to 3,510 s each on 4 vCPUs (AMD EPYC, Intel Xeon).", "r²SCAN relaxation of the glass in our DFT code, 6 runs (115 atoms): 99 to 531 s each on 16 vCPUs (AMD EPYC, Intel Xeon).", "levels of the glass in our DFT code, once with HSE06 and twice with dielectric-dependent PBE0, 6 runs (115 atoms): 359 to 813 s each on 16 vCPUs (AMD EPYC, Intel Xeon).", "melt and quench of the insulator on the channel with PET-MAD, 10 runs (260 atoms): 1,040 to 4,468 s each on 16 vCPUs (AMD EPYC, Intel Xeon).", "r²SCAN relaxation of the stack in our DFT code, 10 runs (260 atoms): 276 to 1,397 s each on 16 vCPUs (AMD EPYC, Intel Xeon)."]}